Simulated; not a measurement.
{"formula": "RbK2Bi", "space_group": "Fm-3m", "property": "refractive index and optical absorption", "method": {"name": "r²SCAN with spin–orbit coupling, by independent particles, with the shift that would give HSE06's gap without the coupling, and without excitons, local fields or phonons", "program": "our DFT code", "known_error": "In our tests it missed 15 measured gaps of compounds of Tl, Pb or Bi by 0.4 eV on average, mostly too low, and eight refractive indices were 4% too high."}, "notes": ["Each transition is smeared by 0.1 eV, which limits how well an onset is placed.", "The remaining notes are on the crystal's structure and ground state.", "The ground state's two gaps alone don't show whether spin–orbit coupling has inverted the bands.", "Without spin–orbit coupling, the gap in r²SCAN+rVV10 of a compound of Pb, Bi or Po can be far wider than the real one, as it is in PbTe and Bi₂Te₃.", "With spin–orbit coupling a gap in r²SCAN+rVV10 is usually too narrow, unless the bands are inverted, so it needn't be nearer the real one than the gap without."], "caution": "Some of these results are doubtful; see the notes after them.", "values": {"refractive_index_at_long_wavelengths": 2.9, "electronic_permittivity": 8.43, "refractive_index_at_589_nm": 3.32, "abbe_number": null, "onset_of_direct_absorption_at_1_per_μm_eV": 0.52, "onset_above_band_gap_eV": 0.1, "onset_of_direct_absorption_at_10_per_μm_eV": 1.78, "direct_absorption_at_589_nm_per_μm": 23, "efficiency_of_an_ideal_solar_cell_0.5_μm_thick_by_direct_absorption_percent": 10.2}, "structure": {"cell": {"a": 8.598}, "sites": [["Rb", "4a", 0, 0, 0], ["K", "8c", 0.25, 0.25, 0.25], ["Bi", "4b", 0.5, 0.5, 0.5]], "relaxed_in": "r²SCAN+rVV10", "starting_structure": "a calculated one from the Alexandria database"}, "ground_state": {"method": "r²SCAN+rVV10", "program": "our DFT code", "energy_above_hull_meV_per_atom": 0, "magnetic_order": "none"}, "notes_on_the_results": {"notes": ["Every transition is moved down by 0.04 eV, which without the coupling would make the least direct gap 0.83 eV, as in HSE06. The coupling narrows r²SCAN's least direct gap by 0.41 eV, to 0.46 eV, which the shift makes 0.42 eV. It narrows r²SCAN's band gap by 0.41 eV, and the same change turns the 0.83 eV in HSE06 into 0.42 eV.", "Up to 7 eV, the mean ε₂, smoothed by 0.1 eV, has peaks of 11 at 2.6 eV and 2.7 at 5.6 eV.", "Light of 589 nm lies above the direct gap, so the index there is the real part of a complex one, which we haven't tested and which can change fast with the wavelength. The index doesn't rise from 656 nm to 486, where it is 3.43 and 3.22, so it has no Abbe number.", "Sunlight (AM1.5G) offers 66.8 mA/cm² above the band gap of 0.42 eV, of which a film 500 nm thick on a mirror, with no reflection at its front, absorbs 63.7. With only the radiative loss of a perfect absorber with that gap, a film's efficiency would be 10.2%.", "Without the coupling, by the same functional and shift, absorption would reach 1 per μm at 0.88 eV, which is 0.05 eV above its band gap of 0.83 eV; at 589 nm the absorption would be 11 per μm and the index 3.45; a film's efficiency would be 25.7%.", "The remaining notes are on the crystal's structure and ground state.", "An estimate puts this formula's other structure higher. It rests on a stored DFT result in VASP's r²SCAN+rVV10, shifted by a fit to the scale of our DFT code's r²SCAN+rVV10. Only the shift depends on a structure that a learned potential relaxed."]}, "run_times": {"this_property": ["Our DFT code, r²SCAN single point, 2 runs (4 atoms): 4 s (4×4×4 k-mesh) and 5 s (6×6×6 k-mesh) on 4 vCPUs (AMD EPYC).", "Our DFT code, r²SCAN single point with band energies, 2 runs (4 atoms, 5×5×5 k-mesh): 5 s (bands at 2 k-points) and 6 s (bands at 47 k-points) on 4 vCPUs (AMD EPYC).", "Our DFT code, HSE06 single point with band energies (4 atoms, 5×5×5 k-mesh, bands at 3 k-points): 9 s on 16 vCPUs (AMD EPYC).", "Our DFT code, r²SCAN+SOC single point with band energies (4 atoms, 5×5×5 k-mesh, with a search for the band edges over many further k-points): 4 s on 16 vCPUs (AMD EPYC).", "Our DFT code, r²SCAN+SOC ground state and band symmetries (4 atoms, 4×4×4 k-mesh): 9 s on 16 vCPUs (AMD EPYC).", "Our DFT code, r²SCAN+SOC single point with independent-particle optics (4 atoms, 6×6×6 k-mesh, 30×30×30 k-mesh for the optics, 98 bands): 93 s on 16 vCPUs (AMD EPYC).", "Our DFT code, r²SCAN single point with independent-particle optics (4 atoms, 6×6×6 k-mesh, 30×30×30 k-mesh for the optics, 49 bands): 30 s on 16 vCPUs (AMD EPYC).", "Our DFT code, r²SCAN single point with independent-particle optics (4 atoms, 6×6×6 k-mesh, 49 bands, k·p interpolation between the k-points): 16 s on 4 vCPUs (AMD EPYC).", "Together these used 41 vCPU-minutes."]}}